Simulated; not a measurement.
{"formula": "Sr2Pd3O8", "space_group": "C2/m", "property": "band gap", "method": {"name": "HSE06, without phonons or spin–orbit coupling, but for the values that name the coupling", "program": "dft", "known_error": "We have no test on such crystals, and in our tests on nine compounds of Pd, Pt or Ir without moments, none an oxide, fluoride or chloride, HSE06 missed the measured gap by 0.3 eV on average, either way."}, "notes": ["If this gap lies between the filled and the empty d levels of Pd, excitations within that shell can absorb light far below it.", "HSE06's band edges were sought on its k-mesh, at points where the ground state's bands lie at or near their edges, and where its own levels pointed to a narrower gap. So a place that symmetry doesn't fix is usually taken from those bands, and is only rough.", "Coordinates of k are in the reciprocal axes of the conventional cell."], "structure": {"cell": {"a": 11.636, "b": 6.207, "c": 5.277, "beta": 109.78}, "sites": [["Sr", "4i", 0.2788, 0, 0.8339], ["Pd", "2a", 0, 0, 0], ["Pd", "4h", 0, 0.2527, 0.5], ["O", "4i", 0.0931, 0, 0.4021], ["O", "4i", 0.4009, 0, 0.5453], ["O", "8j", 0.1002, 0.2219, 0.8909]], "relaxed_in": "r²SCAN", "starting_structure": "a calculated one from the Alexandria database"}, "values": {"band_gap_eV": 2.6, "gap_type": "indirect", "valence_top_at": "zone-boundary point k = (0, 0, 0.5)", "conduction_bottom_at": "near k = (0, 0.4, 0.5)", "least_direct_gap_eV": 2.67, "least_direct_gap_at": "near k = (0, 0.33, 0.5)", "band_gap_with_spin_orbit_eV": 2.6}, "ground_state": {"method": "r²SCAN", "program": "dft", "energy_above_hull_meV_per_atom": 0, "band_gap_eV": 1.16, "magnetic_order": "none"}, "notes_on_the_results": {"notes": ["Spin–orbit coupling doesn't change the gap in r²SCAN on this structure, and so is taken not to change HSE06's."]}, "run_times": {"this_property": ["HSE06 single point with band energies (13 atoms, 100 k-points, bands at 7 k-points): 23 s on 16 vCPUs (AMD EPYC).", "r²SCAN+SOC single point with band energies (13 atoms, 60 k-points, with a search for the band edges over many further k-points): 13 s on 16 vCPUs (AMD EPYC).", "Together these used 9.6 vCPU-minutes.", "Of these, the runs added for a study of the band edges with spin–orbit coupling (methods run: r²SCAN+SOC) used 3.5 vCPU-minutes.", "A calculation may also rest on runs that weren't added for it."]}}